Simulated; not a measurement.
{"series": "Ions by the loss of Cp from WCp(CO)ₙ, in the gas", "what_changes": "the number of CO ligands, n", "about": "These values are gathered from the members' own records, and the series may have further members that aren't given here. A pair of members is compared in the methods that have both. The methods disagree on it if two put it in opposite orders, each by more than any stated margin, and it's otherwise too close to tell if one is within that margin. Signs are counted likewise. A percentage is null where the mean size is within the margin. Agreement between methods doesn't show that they're right.", "quantities": [{"quantity": "the threshold at 0 K of dissociative attachment, with the electron on what is lost, in eV", "methods_and_checks": ["A threshold is the least energy that an electron has to bring for the parts at rest, with no barrier or resonance calculated, and a negative one means that the step gives out energy. Single points in PySCF, in a triple-zeta basis with diffuse functions (quadruple zeta for CCSD(T)), on ωB97X-D3(BJ) structures, with a shared spin–orbit shift and, unless the value is vertical, zero-point energy. A member may never have been made. Each ion has the lowest form that any start reached. Other isomers weren't searched for, and may lie lower. Thresholds of attachment aren't checked against measurements."], "members": [{"member": "e⁻ + WCp → W + Cp⁻", "note": "The sextet of WCp lies too close to its quartet to be sure of its spin. WCp keeps 1 imaginary mode, of up to 73i cm⁻¹, which pushing the atoms that way didn't remove. Its own record has more doubts.", "ωB97M-V": 1.6, "PBE0-D3(BJ)": 1.58, "r²SCAN-D4": 1.49, "B2GP-PLYP-D3(BJ)": 1.95, "CCSD(T)": 1.62}, {"member": "e⁻ + WCp(CO) → W(CO) + Cp⁻", "note": "The methods disagree on the spin of WCp(CO): the doublet is lower in B2GP-PLYP-D3(BJ), by up to 0.29 eV. The relaxed WCp(CO) is taken as the sextet in every method. The triplet of W(CO) lies too close to its quintet to be sure of its spin.", "ωB97M-V": 2.94, "PBE0-D3(BJ)": 2.8, "r²SCAN-D4": 2.72, "B2GP-PLYP-D3(BJ)": 2.97, "CCSD(T)": 2.81}, {"member": "e⁻ + WCp(CO)2 → W(CO)2 + Cp⁻", "note": "The methods disagree on the spin of WCp(CO)2: the doublet is lower in r²SCAN-D4 and B2GP-PLYP-D3(BJ), by up to 0.10 eV. The relaxed WCp(CO)2 is taken as the quartet in every method. ", "ωB97M-V": 3.27, "PBE0-D3(BJ)": 3.1, "r²SCAN-D4": 2.94, "B2GP-PLYP-D3(BJ)": 3.11}], "agreement": {"margin": 0.05, "all methods": {"on_each_member's_sign": {"agree": 3, "disagree": 0}, "on_each_pair's_order": {"agree": 3, "disagree": 0}}, "PBE0-D3(BJ) against ωB97M-V": {"on_each_member's_sign": {"agree": 3, "disagree": 0}, "on_each_pair's_order": {"agree": 3, "disagree": 0}, "mean_difference": -0.11, "mean_absolute_difference_as_percent_of_the_mean_size": 4.2, "mean_absolute_difference_in_changes_between_members_as_percent_of_their_mean_size": 9.0}, "r²SCAN-D4 against ωB97M-V": {"on_each_member's_sign": {"agree": 3, "disagree": 0}, "on_each_pair's_order": {"agree": 3, "disagree": 0}, "mean_difference": -0.22, "mean_absolute_difference_as_percent_of_the_mean_size": 8.5, "mean_absolute_difference_in_changes_between_members_as_percent_of_their_mean_size": 13.2}, "B2GP-PLYP-D3(BJ) against ωB97M-V": {"on_each_member's_sign": {"agree": 3, "disagree": 0}, "on_each_pair's_order": {"agree": 3, "disagree": 0}, "mean_difference": 0.0733, "mean_absolute_difference_as_percent_of_the_mean_size": 6.9, "mean_absolute_difference_in_changes_between_members_as_percent_of_their_mean_size": 30.5}, "CCSD(T) against ωB97M-V": {"on_each_member's_sign": {"agree": 2, "disagree": 0}, "on_each_pair's_order": {"agree": 1, "disagree": 0}, "mean_difference": -0.055, "mean_absolute_difference_as_percent_of_the_mean_size": 3.3, "mean_absolute_difference_in_changes_between_members_as_percent_of_their_mean_size": 11.2}}}, {"quantity": "the threshold at 0 K of dissociative ionisation, in eV", "methods_and_checks": ["A threshold is the least energy that an electron has to bring for the parts at rest, with no barrier or resonance calculated, and a negative one means that the step gives out energy. Single points in PySCF, in a triple-zeta basis with diffuse functions (quadruple zeta for CCSD(T)), on ωB97X-D3(BJ) structures, with a shared spin–orbit shift and, unless the value is vertical, zero-point energy. A member may never have been made. Each ion has the lowest form that any start reached. Other isomers weren't searched for, and may lie lower. The check that follows covers only the members that are marked as within it. On 16 measured thresholds of dissociative ionisation (of halomethanes, three hydrides and three carbonyls), ωB97M-V is off by a mean of 0.25 eV (2.1%), which passes the limit of 3% that was set beforehand, as do its trends."], "members": [{"member": "e⁻ + WCp → W⁺ + Cp + 2 e⁻", "note": "CCSD(T) is unsure, since its triples move it by 0.62 eV for this value. The sextet of WCp lies too close to its quartet to be sure of its spin. Its own record has more doubts.", "ωB97M-V": 10.95, "PBE0-D3(BJ)": 11.13, "r²SCAN-D4": 11.1, "B2GP-PLYP-D3(BJ)": 11.32, "CCSD(T)": 11.07}, {"member": "e⁻ + WCp(CO)2 → W(CO)2⁺ + Cp + 2 e⁻", "note": "The methods disagree on the spin of WCp(CO)2: the doublet is lower in r²SCAN-D4 and B2GP-PLYP-D3(BJ), by up to 0.10 eV. The relaxed WCp(CO)2 is taken as the quartet in every method. Its own record has more doubts.", "ωB97M-V": 12.15, "PBE0-D3(BJ)": 12.2, "r²SCAN-D4": 12.13, "B2GP-PLYP-D3(BJ)": 12.43}], "agreement": {"margin": 0.05, "all methods": {"on_each_member's_sign": {"agree": 2, "disagree": 0}, "on_each_pair's_order": {"agree": 1, "disagree": 0}}, "PBE0-D3(BJ) against ωB97M-V": {"on_each_member's_sign": {"agree": 2, "disagree": 0}, "on_each_pair's_order": {"agree": 1, "disagree": 0}, "mean_difference": 0.115, "mean_absolute_difference_as_percent_of_the_mean_size": 1.0, "mean_absolute_difference_in_changes_between_members_as_percent_of_their_mean_size": 10.8}, "r²SCAN-D4 against ωB97M-V": {"on_each_member's_sign": {"agree": 2, "disagree": 0}, "on_each_pair's_order": {"agree": 1, "disagree": 0}, "mean_difference": 0.065, "mean_absolute_difference_as_percent_of_the_mean_size": 0.7, "mean_absolute_difference_in_changes_between_members_as_percent_of_their_mean_size": 14.2}, "B2GP-PLYP-D3(BJ) against ωB97M-V": {"on_each_member's_sign": {"agree": 2, "disagree": 0}, "on_each_pair's_order": {"agree": 1, "disagree": 0}, "mean_difference": 0.325, "mean_absolute_difference_as_percent_of_the_mean_size": 2.8, "mean_absolute_difference_in_changes_between_members_as_percent_of_their_mean_size": 7.5}}}, {"quantity": "the threshold at 0 K of dissociative attachment, with the electron on what remains, in eV", "methods_and_checks": ["A threshold is the least energy that an electron has to bring for the parts at rest, with no barrier or resonance calculated, and a negative one means that the step gives out energy. Single points in PySCF, in a triple-zeta basis with diffuse functions (quadruple zeta for CCSD(T)), on ωB97X-D3(BJ) structures, with a shared spin–orbit shift and, unless the value is vertical, zero-point energy. A member may never have been made. Each ion has the lowest form that any start reached. Other isomers weren't searched for, and may lie lower. Thresholds of attachment aren't checked against measurements."], "members": [{"member": "e⁻ + WCp → W⁻ + Cp", "note": "The sextet of WCp lies too close to its quartet to be sure of its spin. WCp keeps 1 imaginary mode, of up to 73i cm⁻¹, which pushing the atoms that way didn't remove.", "ωB97M-V": 2.32, "PBE0-D3(BJ)": 2.55, "r²SCAN-D4": 2.48, "B2GP-PLYP-D3(BJ)": 2.78, "CCSD(T)": 2.33}, {"member": "e⁻ + WCp(CO)2 → W(CO)2⁻ + Cp", "note": "The methods disagree on the spin of WCp(CO)2: the doublet is lower in r²SCAN-D4 and B2GP-PLYP-D3(BJ), by up to 0.10 eV. The relaxed WCp(CO)2 is taken as the quartet in every method. Its own record has more doubts.", "ωB97M-V": 3.49, "PBE0-D3(BJ)": 3.23, "r²SCAN-D4": 2.98, "B2GP-PLYP-D3(BJ)": 3.32}], "agreement": {"margin": 0.05, "all methods": {"on_each_member's_sign": {"agree": 2, "disagree": 0}, "on_each_pair's_order": {"agree": 1, "disagree": 0}}, "PBE0-D3(BJ) against ωB97M-V": {"on_each_member's_sign": {"agree": 2, "disagree": 0}, "on_each_pair's_order": {"agree": 1, "disagree": 0}, "mean_difference": -0.015, "mean_absolute_difference_as_percent_of_the_mean_size": 8.4, "mean_absolute_difference_in_changes_between_members_as_percent_of_their_mean_size": 41.9}, "r²SCAN-D4 against ωB97M-V": {"on_each_member's_sign": {"agree": 2, "disagree": 0}, "on_each_pair's_order": {"agree": 1, "disagree": 0}, "mean_difference": -0.175, "mean_absolute_difference_as_percent_of_the_mean_size": 11.5, "mean_absolute_difference_in_changes_between_members_as_percent_of_their_mean_size": 57.3}, "B2GP-PLYP-D3(BJ) against ωB97M-V": {"on_each_member's_sign": {"agree": 2, "disagree": 0}, "on_each_pair's_order": {"agree": 1, "disagree": 0}, "mean_difference": 0.145, "mean_absolute_difference_as_percent_of_the_mean_size": 10.8, "mean_absolute_difference_in_changes_between_members_as_percent_of_their_mean_size": 53.8}}}]}